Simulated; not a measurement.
{"material": "Ce(111) on Zr-ended ZrB₂(0001) (aluminium diboride structure)", "family": "metal films on borides", "design": {"metal": "Ce(111)", "substrate": "ZrB2(0001):Zr"}, "method": "The DFT code. r²SCAN+rVV10 with PAW at 450 eV, with spin where the film is Fe, Co, Ni or Cr. A film of four planes (six for Ga, Sb and Bi) is strained to share a cell with the ceramic's slab, usually of up to 140 atoms. PET-MAD picks the best of 16 placings, and DFT relaxes the ceramic's upper half and the film's two nearest planes, with the rest of the film rigid. Each material's crystal and surface energy were calculated once beforehand, and aren't among a design's timed runs.", "check_against_measurements": {"summary": "The work of adhesion was compared with published wetting, mostly read at second hand (Samsonov 1973, Passerone 2006 and 2007, and others). Nearly all is of liquid drops, whose works were divided by 0.78, the median ratio of the liquids' measured tensions to the calculated surface energies. On 18 pairs, changes were 1.21 J/m² off, against 1.36 for predicting none. All 18 were calculated to wet fully, though 13 were measured at over 90°, perhaps on oxidised faces. Each value is then twice the metal's surface energy, whatever the substrate. With one disputed pair, Cu on TiB₂, the method is no better than predicting no change. The height is unchecked. Those pairs are all on TiB₂, ZrB₂ and HfB₂, so the other borides are unchecked, as are films of Sb, Bi and compounds.", "properties": {"work of adhesion": {"bar": "missed, with an error in a change of 1.21 J/m² where at most 0.45 was allowed, and 55% of signs right where 80% were needed", "least_change_taken_as_resolved": "1.3 J/m²"}}}, "no_result": "A structure did not settle.", "run_times": ["search of a film's placings with PET-MAD (91 atoms): 63 s on 16 vCPUs (AMD EPYC).", "r²SCAN+rVV10 relaxation of a slab, 8 runs (28 to 91 atoms): 1,996 to 5,425 s each on 16 vCPUs (AMD EPYC, Intel Xeon).", "r²SCAN+rVV10 relaxation of a slab (63 atoms): 48 s on 16 vCPUs (Intel Xeon)."]}